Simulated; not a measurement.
{"series": "on several surfaces: first AlCl₃ monomer binds at X–H and loses Cl as HCl; and in this step H₂O replaces the grafted group's Cl with OH, releasing HCl", "what_changes": "the surface", "about": "These values are gathered from the members' own records, and the series may have further members that aren't given here. A pair of members is compared in the methods that have both. The methods disagree on it if two put it in opposite orders, each by more than any stated margin, and it's otherwise too close to tell if one is within that margin. Signs are counted likewise. A percentage is null where the mean size is within the margin. Agreement between methods doesn't show that they're right.", "quantities": [{"quantity": "the barrier from the lowest earlier minimum on the surface to the saddle, in eV", "methods_and_checks": ["Plane-wave PAW DFT on slabs in the DFT code, with no zero-point terms. A learned potential proposed the structures, r²SCAN+rVV10 converged them, and any other method is a single point on those. This sort of step missed our check against measurements. Against 4 measured apparent activation energies, of silanes with silica's OH and of water with Al–CH₃, with zero-point terms added, r²SCAN+rVV10 was off by 0.27 eV on average (31% of their mean size), and too low in 2. On the same structures the error was 0.26 eV (30%) in HSE06-D3(BJ), 0.28 eV (33%) in rev-vdW-DF2, 0.48 eV (56%) in RPBE. Of 5 differences over 0.3 eV between those cases, r²SCAN+rVV10 had the right sign in 3, and was off by 0.45 eV (55%) on average. One reference was measured in supercritical CO₂, and one is our slope through two measured rates. No barrier of a metal precursor, or on a nitride, was checked. As a rough test of energies, one molecule's ligand exchanges in r²SCAN+rVV10 released this share of a whole cycle's measured heat, which includes the film's condensation: 72% for Al₂O₃. RPBE has no dispersion term, so can put a state that dispersion binds, as it does a large adsorbed molecule, far too high. The methods' agreement is therefore also counted without it."], "members": [{"member": "amorphous InGaZnO₄ with 6.9 OH per nm²", "note": "Its own record lists a doubt. It counts from the gas bound at another site. It lies at whichever site of one amorphous patch its own search chose, so a difference from another member can be that of their sites.", "r²SCAN+rVV10": 0.89, "HSE06-D3(BJ)": 0.89, "rev-vdW-DF2": 0.85, "RPBE": 0.89, "ωB97M-V": 0.96}, {"member": "hydroxylated hexagonal La₂O₃(0001), with 10.0 OH per nm²", "note": "Only a part of the step has a saddle."}, {"member": "hydroxylated α-Al₂O₃(0001), with 15.3 bridging OH per nm²", "note": "Only a part of the step has a saddle."}, {"member": "α-cristobalite SiO₂(101) with 4.9 single silanols per nm²", "note": "Its own record lists a doubt.", "r²SCAN+rVV10": 1.11, "HSE06-D3(BJ)": 1.16, "rev-vdW-DF2": 1.11, "RPBE": 1.26, "ωB97M-V": 1.1}], "agreement": {"margin": 0.03, "all methods but RPBE": {"on_each_member's_sign": {"agree": 2, "disagree": 0}, "on_each_pair's_order": {"agree": 1, "disagree": 0}}, "all methods": {"on_each_member's_sign": {"agree": 2, "disagree": 0}, "on_each_pair's_order": {"agree": 1, "disagree": 0}}, "HSE06-D3(BJ) against r²SCAN+rVV10": {"on_each_member's_sign": {"agree": 2, "disagree": 0}, "on_each_pair's_order": {"agree": 1, "disagree": 0}, "mean_difference": 0.025, "mean_absolute_difference_as_percent_of_the_mean_size": 2.5, "mean_absolute_difference_in_changes_between_members_as_percent_of_their_mean_size": 22.7}, "rev-vdW-DF2 against r²SCAN+rVV10": {"on_each_member's_sign": {"agree": 2, "disagree": 0}, "on_each_pair's_order": {"agree": 1, "disagree": 0}, "mean_difference": -0.02, "mean_absolute_difference_as_percent_of_the_mean_size": 2.0, "mean_absolute_difference_in_changes_between_members_as_percent_of_their_mean_size": 18.2}, "ωB97M-V against r²SCAN+rVV10": {"on_each_member's_sign": {"agree": 2, "disagree": 0}, "on_each_pair's_order": {"agree": 1, "disagree": 0}, "mean_difference": 0.03, "mean_absolute_difference_as_percent_of_the_mean_size": 4.0, "mean_absolute_difference_in_changes_between_members_as_percent_of_their_mean_size": 36.4}, "RPBE against r²SCAN+rVV10": {"on_each_member's_sign": {"agree": 2, "disagree": 0}, "on_each_pair's_order": {"agree": 1, "disagree": 0}, "mean_difference": 0.075, "mean_absolute_difference_as_percent_of_the_mean_size": 7.5, "mean_absolute_difference_in_changes_between_members_as_percent_of_their_mean_size": 68.2}}}, {"quantity": "the largest rise on the whole way from the reactants to the products, any desorption included, in eV", "methods_and_checks": ["Plane-wave PAW DFT on slabs in the DFT code, with no zero-point terms. A learned potential proposed the structures, r²SCAN+rVV10 converged them, and any other method is a single point on those. This sort of step missed our check against measurements. Against 4 measured apparent activation energies, of silanes with silica's OH and of water with Al–CH₃, with zero-point terms added, r²SCAN+rVV10 was off by 0.27 eV on average (31% of their mean size), and too low in 2. On the same structures the error was 0.26 eV (30%) in HSE06-D3(BJ), 0.28 eV (33%) in rev-vdW-DF2, 0.48 eV (56%) in RPBE. Of 5 differences over 0.3 eV between those cases, r²SCAN+rVV10 had the right sign in 3, and was off by 0.45 eV (55%) on average. One reference was measured in supercritical CO₂, and one is our slope through two measured rates. No barrier of a metal precursor, or on a nitride, was checked. As a rough test of energies, one molecule's ligand exchanges in r²SCAN+rVV10 released this share of a whole cycle's measured heat, which includes the film's condensation: 72% for Al₂O₃. RPBE has no dispersion term, so can put a state that dispersion binds, as it does a large adsorbed molecule, far too high. The methods' agreement is therefore also counted without it."], "members": [{"member": "amorphous InGaZnO₄ with 6.9 OH per nm²", "note": "Its own record lists a doubt. It counts from the gas bound at another site. It lies at whichever site of one amorphous patch its own search chose, so a difference from another member can be that of their sites.", "r²SCAN+rVV10": 1.38, "HSE06-D3(BJ)": 1.31, "rev-vdW-DF2": 1.17, "RPBE": 0.89, "ωB97M-V": 1.33}, {"member": "hydroxylated hexagonal La₂O₃(0001), with 10.0 OH per nm²", "note": "Other bonds changed too, so its value isn't this step's."}, {"member": "hydroxylated α-Al₂O₃(0001), with 15.3 bridging OH per nm²", "note": "Its own record lists a doubt.", "r²SCAN+rVV10": 1.0, "HSE06-D3(BJ)": 0.99, "rev-vdW-DF2": 0.88, "RPBE": 0.36, "ωB97M-V": 0.95}, {"member": "α-cristobalite SiO₂(101) with 4.9 single silanols per nm²", "note": "Its own record lists a doubt.", "r²SCAN+rVV10": 1.23, "HSE06-D3(BJ)": 1.25, "rev-vdW-DF2": 1.14, "RPBE": 1.26, "ωB97M-V": 1.11}], "agreement": {"margin": 0.03, "all methods but RPBE": {"on_each_member's_sign": {"agree": 3, "disagree": 0}, "on_each_pair's_order": {"agree": 2, "disagree": 0, "too_close_to_tell": 1}}, "all methods": {"on_each_member's_sign": {"agree": 3, "disagree": 0}, "on_each_pair's_order": {"agree": 2, "disagree": 1}}, "HSE06-D3(BJ) against r²SCAN+rVV10": {"on_each_member's_sign": {"agree": 3, "disagree": 0}, "on_each_pair's_order": {"agree": 3, "disagree": 0}, "mean_difference": -0.02, "mean_absolute_difference_as_percent_of_the_mean_size": 2.8, "mean_absolute_difference_in_changes_between_members_as_percent_of_their_mean_size": 23.7}, "rev-vdW-DF2 against r²SCAN+rVV10": {"on_each_member's_sign": {"agree": 3, "disagree": 0}, "on_each_pair's_order": {"agree": 2, "disagree": 0, "too_close_to_tell": 1}, "mean_difference": -0.14, "mean_absolute_difference_as_percent_of_the_mean_size": 11.6, "mean_absolute_difference_in_changes_between_members_as_percent_of_their_mean_size": 31.6}, "ωB97M-V against r²SCAN+rVV10": {"on_each_member's_sign": {"agree": 3, "disagree": 0}, "on_each_pair's_order": {"agree": 3, "disagree": 0}, "mean_difference": -0.0733, "mean_absolute_difference_as_percent_of_the_mean_size": 6.1, "mean_absolute_difference_in_changes_between_members_as_percent_of_their_mean_size": 18.4}, "RPBE against r²SCAN+rVV10": {"on_each_member's_sign": {"agree": 3, "disagree": 0}, "on_each_pair's_order": {"agree": 2, "disagree": 1}, "mean_difference": -0.367, "mean_absolute_difference_as_percent_of_the_mean_size": 32.1, "mean_absolute_difference_in_changes_between_members_as_percent_of_their_mean_size": 176.3}}}, {"quantity": "the saddle's energy from the gas, in eV", "methods_and_checks": ["Plane-wave PAW DFT on slabs in the DFT code, with no zero-point terms. A learned potential proposed the structures, r²SCAN+rVV10 converged them, and any other method is a single point on those. This sort of step missed our check against measurements. Against 4 measured apparent activation energies, of silanes with silica's OH and of water with Al–CH₃, with zero-point terms added, r²SCAN+rVV10 was off by 0.27 eV on average (31% of their mean size), and too low in 2. On the same structures the error was 0.26 eV (30%) in HSE06-D3(BJ), 0.28 eV (33%) in rev-vdW-DF2, 0.48 eV (56%) in RPBE. Of 5 differences over 0.3 eV between those cases, r²SCAN+rVV10 had the right sign in 3, and was off by 0.45 eV (55%) on average. One reference was measured in supercritical CO₂, and one is our slope through two measured rates. No barrier of a metal precursor, or on a nitride, was checked. As a rough test of energies, one molecule's ligand exchanges in r²SCAN+rVV10 released this share of a whole cycle's measured heat, which includes the film's condensation: 72% for Al₂O₃. RPBE has no dispersion term, so can put a state that dispersion binds, as it does a large adsorbed molecule, far too high. The methods' agreement is therefore also counted without it."], "members": [{"member": "amorphous InGaZnO₄ with 6.9 OH per nm²", "note": "Its own record lists a doubt. It lies at whichever site of one amorphous patch its own search chose, so a difference from another member can be that of their sites.", "r²SCAN+rVV10": -0.09, "HSE06-D3(BJ)": 0.06, "rev-vdW-DF2": 0.03, "RPBE": 0.58, "ωB97M-V": 0.02}, {"member": "hydroxylated hexagonal La₂O₃(0001), with 10.0 OH per nm²", "note": "Only a part of the step has a saddle."}, {"member": "hydroxylated α-Al₂O₃(0001), with 15.3 bridging OH per nm²", "note": "Only a part of the step has a saddle."}, {"member": "α-cristobalite SiO₂(101) with 4.9 single silanols per nm²", "note": "Its own record lists a doubt.", "r²SCAN+rVV10": 0.1, "HSE06-D3(BJ)": 0.21, "rev-vdW-DF2": 0.16, "RPBE": 0.66, "ωB97M-V": 0.21}], "agreement": {"margin": 0.03, "all methods but RPBE": {"on_each_member's_sign": {"agree": 1, "disagree": 1}, "on_each_pair's_order": {"agree": 1, "disagree": 0}}, "all methods": {"on_each_member's_sign": {"agree": 1, "disagree": 1}, "on_each_pair's_order": {"agree": 1, "disagree": 0}}, "HSE06-D3(BJ) against r²SCAN+rVV10": {"on_each_member's_sign": {"agree": 1, "disagree": 1}, "on_each_pair's_order": {"agree": 1, "disagree": 0}, "mean_difference": 0.13, "mean_absolute_difference_as_percent_of_the_mean_size": 136.8, "mean_absolute_difference_in_changes_between_members_as_percent_of_their_mean_size": 21.1}, "rev-vdW-DF2 against r²SCAN+rVV10": {"on_each_member's_sign": {"agree": 1, "disagree": 0, "too_close_to_tell": 1}, "on_each_pair's_order": {"agree": 1, "disagree": 0}, "mean_difference": 0.09, "mean_absolute_difference_as_percent_of_the_mean_size": 94.7, "mean_absolute_difference_in_changes_between_members_as_percent_of_their_mean_size": 31.6}, "ωB97M-V against r²SCAN+rVV10": {"on_each_member's_sign": {"agree": 1, "disagree": 0, "too_close_to_tell": 1}, "on_each_pair's_order": {"agree": 1, "disagree": 0}, "mean_difference": 0.11, "mean_absolute_difference_as_percent_of_the_mean_size": 115.8, "mean_absolute_difference_in_changes_between_members_as_percent_of_their_mean_size": 0.0}, "RPBE against r²SCAN+rVV10": {"on_each_member's_sign": {"agree": 1, "disagree": 1}, "on_each_pair's_order": {"agree": 1, "disagree": 0}, "mean_difference": 0.615, "mean_absolute_difference_as_percent_of_the_mean_size": 647.4, "mean_absolute_difference_in_changes_between_members_as_percent_of_their_mean_size": 57.9}}}, {"quantity": "the adsorption energy, in eV", "methods_and_checks": ["Plane-wave PAW DFT on slabs in the DFT code, with no zero-point terms. A learned potential proposed the structures, r²SCAN+rVV10 converged them, and any other method is a single point on those. This sort of step missed our check against measurements. Against 4 measured apparent activation energies, of silanes with silica's OH and of water with Al–CH₃, with zero-point terms added, r²SCAN+rVV10 was off by 0.27 eV on average (31% of their mean size), and too low in 2. On the same structures the error was 0.26 eV (30%) in HSE06-D3(BJ), 0.28 eV (33%) in rev-vdW-DF2, 0.48 eV (56%) in RPBE. Of 5 differences over 0.3 eV between those cases, r²SCAN+rVV10 had the right sign in 3, and was off by 0.45 eV (55%) on average. One reference was measured in supercritical CO₂, and one is our slope through two measured rates. No barrier of a metal precursor, or on a nitride, was checked. As a rough test of energies, one molecule's ligand exchanges in r²SCAN+rVV10 released this share of a whole cycle's measured heat, which includes the film's condensation: 72% for Al₂O₃. RPBE has no dispersion term, so can put a state that dispersion binds, as it does a large adsorbed molecule, far too high. The methods' agreement is therefore also counted without it."], "members": [{"member": "amorphous InGaZnO₄ with 6.9 OH per nm²", "note": "Its own record lists a doubt. It lies at whichever site of one amorphous patch its own search chose, so a difference from another member can be that of their sites.", "r²SCAN+rVV10": -0.98, "HSE06-D3(BJ)": -0.84, "rev-vdW-DF2": -0.81, "RPBE": -0.3, "ωB97M-V": -0.94}, {"member": "hydroxylated hexagonal La₂O₃(0001), with 10.0 OH per nm²", "note": "Its own record lists a doubt.", "r²SCAN+rVV10": -0.9, "HSE06-D3(BJ)": -0.84, "rev-vdW-DF2": -0.77, "RPBE": -0.27, "ωB97M-V": -0.82}, {"member": "hydroxylated α-Al₂O₃(0001), with 15.3 bridging OH per nm²", "note": "Its own record lists a doubt.", "r²SCAN+rVV10": -0.79, "HSE06-D3(BJ)": -0.67, "rev-vdW-DF2": -0.67, "RPBE": -0.15, "ωB97M-V": -0.73}, {"member": "α-cristobalite SiO₂(101) with 4.9 single silanols per nm²", "note": "Its own record lists a doubt.", "r²SCAN+rVV10": -1.01, "HSE06-D3(BJ)": -0.96, "rev-vdW-DF2": -0.95, "RPBE": -0.59, "ωB97M-V": -0.89}], "agreement": {"margin": 0.03, "all methods but RPBE": {"on_each_member's_sign": {"agree": 4, "disagree": 0}, "on_each_pair's_order": {"agree": 4, "disagree": 1, "too_close_to_tell": 1}}, "all methods": {"on_each_member's_sign": {"agree": 4, "disagree": 0}, "on_each_pair's_order": {"agree": 4, "disagree": 1, "too_close_to_tell": 1}}, "HSE06-D3(BJ) against r²SCAN+rVV10": {"on_each_member's_sign": {"agree": 4, "disagree": 0}, "on_each_pair's_order": {"agree": 4, "disagree": 0, "too_close_to_tell": 2}, "mean_difference": 0.0925, "mean_absolute_difference_as_percent_of_the_mean_size": 10.1, "mean_absolute_difference_in_changes_between_members_as_percent_of_their_mean_size": 44.6}, "rev-vdW-DF2 against r²SCAN+rVV10": {"on_each_member's_sign": {"agree": 4, "disagree": 0}, "on_each_pair's_order": {"agree": 5, "disagree": 0, "too_close_to_tell": 1}, "mean_difference": 0.12, "mean_absolute_difference_as_percent_of_the_mean_size": 13.0, "mean_absolute_difference_in_changes_between_members_as_percent_of_their_mean_size": 45.9}, "ωB97M-V against r²SCAN+rVV10": {"on_each_member's_sign": {"agree": 4, "disagree": 0}, "on_each_pair's_order": {"agree": 5, "disagree": 0, "too_close_to_tell": 1}, "mean_difference": 0.075, "mean_absolute_difference_as_percent_of_the_mean_size": 8.2, "mean_absolute_difference_in_changes_between_members_as_percent_of_their_mean_size": 35.1}, "RPBE against r²SCAN+rVV10": {"on_each_member's_sign": {"agree": 4, "disagree": 0}, "on_each_pair's_order": {"agree": 4, "disagree": 0, "too_close_to_tell": 2}, "mean_difference": 0.593, "mean_absolute_difference_as_percent_of_the_mean_size": 64.4, "mean_absolute_difference_in_changes_between_members_as_percent_of_their_mean_size": 106.8}}}, {"quantity": "the reaction energy, in eV", "methods_and_checks": ["Plane-wave PAW DFT on slabs in the DFT code, with no zero-point terms. A learned potential proposed the structures, r²SCAN+rVV10 converged them, and any other method is a single point on those. This sort of step missed our check against measurements. Against 4 measured apparent activation energies, of silanes with silica's OH and of water with Al–CH₃, with zero-point terms added, r²SCAN+rVV10 was off by 0.27 eV on average (31% of their mean size), and too low in 2. On the same structures the error was 0.26 eV (30%) in HSE06-D3(BJ), 0.28 eV (33%) in rev-vdW-DF2, 0.48 eV (56%) in RPBE. Of 5 differences over 0.3 eV between those cases, r²SCAN+rVV10 had the right sign in 3, and was off by 0.45 eV (55%) on average. One reference was measured in supercritical CO₂, and one is our slope through two measured rates. No barrier of a metal precursor, or on a nitride, was checked. As a rough test of energies, one molecule's ligand exchanges in r²SCAN+rVV10 released this share of a whole cycle's measured heat, which includes the film's condensation: 72% for Al₂O₃. RPBE has no dispersion term, so can put a state that dispersion binds, as it does a large adsorbed molecule, far too high. The methods' agreement is therefore also counted without it."], "members": [{"member": "amorphous InGaZnO₄ with 6.9 OH per nm²", "note": "Its own record lists a doubt. It lies at whichever site of one amorphous patch its own search chose, so a difference from another member can be that of their sites.", "r²SCAN+rVV10": 0.24, "HSE06-D3(BJ)": 0.35, "rev-vdW-DF2": 0.25, "RPBE": 0.3, "ωB97M-V": 0.25}, {"member": "hydroxylated hexagonal La₂O₃(0001), with 10.0 OH per nm²", "note": "Its own record lists a doubt.", "r²SCAN+rVV10": 0.43, "HSE06-D3(BJ)": 0.53, "rev-vdW-DF2": 0.39, "RPBE": 0.41, "ωB97M-V": 0.43}, {"member": "hydroxylated α-Al₂O₃(0001), with 15.3 bridging OH per nm²", "note": "Its own record lists a doubt.", "r²SCAN+rVV10": 0.21, "HSE06-D3(BJ)": 0.32, "rev-vdW-DF2": 0.21, "RPBE": 0.21, "ωB97M-V": 0.23}, {"member": "α-cristobalite SiO₂(101) with 4.9 single silanols per nm²", "note": "Its own record lists a doubt.", "r²SCAN+rVV10": 0.12, "HSE06-D3(BJ)": 0.19, "rev-vdW-DF2": 0.1, "RPBE": 0.1, "ωB97M-V": 0.13}], "agreement": {"margin": 0.03, "all methods but RPBE": {"on_each_member's_sign": {"agree": 4, "disagree": 0}, "on_each_pair's_order": {"agree": 5, "disagree": 0, "too_close_to_tell": 1}}, "all methods": {"on_each_member's_sign": {"agree": 4, "disagree": 0}, "on_each_pair's_order": {"agree": 5, "disagree": 0, "too_close_to_tell": 1}}, "HSE06-D3(BJ) against r²SCAN+rVV10": {"on_each_member's_sign": {"agree": 4, "disagree": 0}, "on_each_pair's_order": {"agree": 5, "disagree": 0, "too_close_to_tell": 1}, "mean_difference": 0.0975, "mean_absolute_difference_as_percent_of_the_mean_size": 39.0, "mean_absolute_difference_in_changes_between_members_as_percent_of_their_mean_size": 13.5}, "rev-vdW-DF2 against r²SCAN+rVV10": {"on_each_member's_sign": {"agree": 4, "disagree": 0}, "on_each_pair's_order": {"agree": 5, "disagree": 0, "too_close_to_tell": 1}, "mean_difference": -0.0125, "mean_absolute_difference_as_percent_of_the_mean_size": 7.0, "mean_absolute_difference_in_changes_between_members_as_percent_of_their_mean_size": 17.7}, "ωB97M-V against r²SCAN+rVV10": {"on_each_member's_sign": {"agree": 4, "disagree": 0}, "on_each_pair's_order": {"agree": 5, "disagree": 0, "too_close_to_tell": 1}, "mean_difference": 0.01, "mean_absolute_difference_as_percent_of_the_mean_size": 4.0, "mean_absolute_difference_in_changes_between_members_as_percent_of_their_mean_size": 6.3}, "RPBE against r²SCAN+rVV10": {"on_each_member's_sign": {"agree": 4, "disagree": 0}, "on_each_pair's_order": {"agree": 5, "disagree": 0, "too_close_to_tell": 1}, "mean_difference": 0.005, "mean_absolute_difference_as_percent_of_the_mean_size": 10.0, "mean_absolute_difference_in_changes_between_members_as_percent_of_their_mean_size": 27.1}}}]}